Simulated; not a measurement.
{"formula": "NdDy2In3Se6", "space_group": "C2/m", "property": "band gap", "method": {"name": "HSE06, without phonons or spin–orbit coupling", "program": "our DFT code", "known_error": "In our tests on six semiconductors with 4f electrons in the core, HSE06's gap was narrower than the measured one, mostly an edge of absorption, by 0.35 eV on average and by up to 0.6."}, "notes": ["Real 4f levels can lie within the gap, and absorb light below it.", "The gap with spin–orbit coupling isn't calculated, since our PAW files with 4f electrons in the core are only scalar-relativistic.", "Spin–orbit coupling, which is left out, may narrow this gap.", "Coordinates of k are in the reciprocal axes of the conventional cell.", "The remaining notes are on the crystal's structure and ground state.", "Nd and Dy are calculated as trivalent, with their 4f electrons held in the core, so those moments and levels are left out. Their PAW files are pslibrary's, regenerated with an added f projector that was set by agreement with VASP."], "structure": {"cell": {"a": 7.178, "b": 12.425, "c": 8.031, "beta": 107.3}, "sites": [["Nd", "2a", 0, 0, 0], ["Dy", "4g", 0, 0.3333, 0], ["In", "2d", 0, 0.5, 0.5], ["In", "4h", 0, 0.165, 0.5], ["Se", "4i", 0.2726, 0, 0.7898], ["Se", "8j", 0.2422, 0.1713, 0.2131]], "relaxed_in": "r²SCAN+rVV10", "starting_structure": "a calculated one from the Alexandria database"}, "values": {"band_gap_eV": 1.06, "gap_type": "indirect", "valence_top_at": "zone-boundary point k = (0, 0, 0.5)", "conduction_bottom_at": "zone-boundary point k = (0.5, 0.5, −0.5)", "least_direct_gap_eV": 1.59, "least_direct_gap_at": "zone-boundary point k = (0, 0, 0.5)", "band_gap_with_spin_orbit_eV": null}, "ground_state": {"method": "r²SCAN+rVV10", "program": "our DFT code", "energy_above_hull_meV_per_atom": 55, "band_gap_eV": 0.77, "magnetic_order_without_4f_moments": "none"}, "run_times": {"this_property": ["Our DFT code, HSE06 single point with band energies (12 atoms, 48 k-points, bands at 3 k-points): 2.6 min on 16 vCPUs (AMD EPYC)."]}}